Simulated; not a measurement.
{"formula": "Ni2Cu3Au2", "space_group": "C2/m", "property": "magnetic ground state among collinear orders", "method": {"name": "r²SCAN", "program": "dft", "known_error": "On metals of V to Ni other than oxides and halides in our tests, it told rightly whether a magnet has a net moment or is an antiferromagnet in 82 of 96, made strong magnets' net moments 14% too large on average, and gave moments to 13 of 22 that have no magnetic order. Its competing phases and elements may have used any of our builds. Put on one zero, their energies agreed within 0.13 meV per atom in nine of ten, but about one magnetic run in fifty ended in another state."}, "notes": ["The moments are spins alone, and a site's is that within a sphere whose radius is about 0.4 of its atom's shortest bond.", "The values with spin–orbit coupling rest on a further run, with no atom moved and the spins started along c. All the others leave it out.", "Plain r²SCAN's moments in the antiferromagnetic metals that we tested were about right where the measured ones are large, but 1 to 2 μB too high where those are about 2 μB or less. Plain r²SCAN also gives moments, small or large, to many metals that have no magnetic order."], "caution": "Some of these results are doubtful; see the notes after them.", "structure": {"cell": {"a": 8.378, "b": 3.654, "c": 5.987, "beta": 98.8}, "sites": [["Ni", "4i", 0.1488, 0, 0.4318], ["Cu", "2a", 0, 0, 0], ["Cu", "4i", 0.2898, 0, 0.8529], ["Au", "4i", 0.425, 0, 0.2784]], "relaxed_in": "r²SCAN", "starting_structure": "a calculated one from the Alexandria database"}, "values": {"magnetic_order": "antiferromagnetic", "kind_of_order_is_decided_in_this_method": false, "net_moment_μB_per_formula_unit": 0.0, "site_moments_μB": {"Ni": [0.5, -0.5]}, "with_spin_orbit": {"sizes_of_spin_moments_μB": {"Ni": 0.47}}, "without_it_on_the_same_k_points": {"sizes_of_spin_moments_μB": {"Ni": 0.49}}, "list_of_orders": [{"order": "the ground state's order (spins opposed in none of the Ni–Ni pairs at 2.54 Å, none at 2.74 Å and all at 5.39 Å)", "energy_meV_per_magnetic_atom": -2.4}, {"order": "parallel spins", "energy_meV_per_magnetic_atom": 0}, {"order": "spins opposed in none of the Ni–Ni pairs at 2.54 Å, all at 2.74 Å and all at 5.39 Å (0.4 μB on Ni)", "energy_meV_per_magnetic_atom": 10.2}, {"order": "spins opposed in half of the Ni–Ni pairs at 2.54 Å, none at 2.74 Å and none at 5.39 Å (0.3 μB on Ni)", "energy_meV_per_magnetic_atom": 11.8}]}, "ground_state": {"method": "r²SCAN", "program": "dft", "energy_above_hull_meV_per_atom": 65}, "notes_on_the_results": {"notes": ["By their coarse meshes of k-points, the list's energies can be several meV off.", "The magnetic order is undecided, since the lowest states are too close to rank with confidence. One of them has a net moment of 0.9 μB per formula unit, and the values are for another. Spins are parallel out to 4.57 Å, and opposed in all of the Ni–Ni pairs at 5.39 Å and in none at 5.76 Å. DFT often gives a metal weak moments that the real one lacks, so this one's may not be real.", "This is the lowest state found from 13 collinear starts. The list's distances and energies, per Ni, are from rougher runs with fewer k-points, on the structure relaxed from parallel spins. With the two compared states relaxed and with the full k-points, this state lies 3.0 meV per Ni below parallel spins. The list leaves out further states, from +12.1 up."]}}